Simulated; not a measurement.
{"formula": "K3Tl2S4", "space_group": "C2/c", "property": "electric field gradients and quadrupole couplings", "method": {"name": "r²SCAN+rVV10", "program": "dft", "known_error": "In our tests on 74 crystals, 83 quadrupole couplings of various elements lay typically 10% from the measured ones, and within 25% four times in five, though small ones can be far off."}, "notes": ["The gradients are for atoms at rest. Vzz is the tensor's principal value of largest size. A coupling is the size of eQVzz/h, for the isotope's tabulated quadrupole moment Q (Stone, IAEA, INDC(NDS)-0833, 2021). A site's number counts its element's sites in the structure's order.", "Spin–orbit coupling is left out, which can move the gradients at and beside Tl. In our tests it moved some heavy elements' by next to nothing, and Bi's in Bi₂Se₃ by over half.", "We haven't compared a gradient at Tl with measurement, so the known error doesn't cover it."], "caution": "Some of these results are doubtful; see the notes after them.", "values": {"sites": {"K1": {"Vzz_1e21_V_per_m2": -0.37, "asymmetry": 0.3, "Vzz_axis": "towards a neighbouring S", "isotope": "39K", "quadrupole_coupling_size_MHz": 0.536, "highest_NQR_line_MHz": 0.272}, "K2": {"Vzz_1e21_V_per_m2": 1.69, "asymmetry": 0.31, "Vzz_axis": "at 89° to its shortest bond (to S)", "isotope": "39K", "quadrupole_coupling_size_MHz": 2.46, "highest_NQR_line_MHz": 1.25}, "Tl": {"Vzz_1e21_V_per_m2": 7.39, "asymmetry": 0.67}, "S1": {"Vzz_1e21_V_per_m2": -9.86, "asymmetry": 0.13, "isotope": "33S", "quadrupole_coupling_size_MHz": 16.5, "highest_NQR_line_MHz": 8.3}, "S2": {"Vzz_1e21_V_per_m2": 15.8, "asymmetry": 0.37, "isotope": "33S", "quadrupole_coupling_size_MHz": 26.5, "highest_NQR_line_MHz": 13.6}}}, "structure": {"cell": {"a": 13.528, "b": 10.905, "c": 7.399, "beta": 90.6}, "sites": [["K", "4e", 0, 0.1093, 0.25], ["K", "8f", 0.1179, 0.3701, -0.04], ["Tl", "8f", 0.1956, 0.124, 0.6], ["S", "8f", 0.1155, 0.3304, 0.4685], ["S", "8f", 0.1542, 0.0816, 0.9385]], "relaxed_in": "r²SCAN+rVV10", "starting_structure": "a calculated one from the Alexandria database"}, "ground_state": {"method": "r²SCAN+rVV10", "program": "dft", "energy_above_hull_meV_per_atom": 68, "magnetic_order": "none"}, "notes_on_the_results": {"notes": ["At Tl, S1 and S2, a coarser mesh of k-points may change the gradient by up to a quarter, or by 0.04 × 10²¹ V/m² where it is small.", "The remaining notes are on the crystal's structure and ground state.", "The crystal's relaxation moved far from the starting structure."]}, "run_times": {"this_property": ["r²SCAN+rVV10 single point with electric field gradients, 2 runs (18 atoms): 27 s (180 k-points) and 36 s (360 k-points) on 16 vCPUs (Intel Xeon)."]}}